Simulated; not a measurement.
{"formula": "BaHgOsO6", "space_group": "C2", "property": "relaxed structure and formation energy", "method": {"name": "r²SCAN", "program": "dft", "known_error": "On oxides and halides in our tests, it missed measured formation enthalpies by 0.07 eV per atom and volumes by 1% on average. Its competing phases and elements may have used any of our builds. Put on one zero, their energies agreed within 0.13 meV per atom in nine of ten, but about one magnetic run in fifty ended in another state."}, "notes": ["The values with spin–orbit coupling rest on a further run, with no atom moved. All the others leave it out.", "The hull is built from a list of measured and predicted phases of these elements, in the same method. Most of those were relaxed by a learned potential and then loosely by DFT, which in a few left the potential's cell as it was.", "In our tests the cohesive energies of 22 transition metals missed by 0.4 eV per atom on average, and a compound carries its elements' errors in proportion.", "A label such as O1 counts that element's sites, in the structure's order.", "The formation energy is relative to bcc Ba, solid Hg, hcp Os and O₂ molecules.", "Our list of phases has no other structure of this formula, so none was compared.", "The gap in r²SCAN is typically 20 to 30% too narrow, by our tests."], "values": {"formation_energy_eV_per_atom": -1.383, "energy_above_hull_meV_per_atom": 53, "cohesive_energy_eV_per_atom": 4.46, "band_gap_eV": 1.47, "gap_is_direct": false, "least_direct_gap_eV": 1.55, "density_g_per_cm3": 6.63, "volume_Å3_per_atom": 17.36, "magnetic_order": "none", "formation_energy_with_spin_orbit_eV_per_atom": -1.385, "band_gap_with_spin_orbit_eV": 1.38, "least_direct_gap_with_spin_orbit_eV": 1.47, "dimensions_of_bonding": 3, "is_polar": true, "nearest_neighbours_Å": {"Os–O": 1.77, "Hg–O": 1.99, "Ba–O": 2.54}, "neighbours": {"Ba": "8 O (6 at 2.54 to 2.93 and 2 at 3.50 Å) [2 more O at 3.83 Å]", "Hg": "6 O (2 at 1.99, 2 at 2.69 and 2 at 2.72 Å, the nearest two 176° apart)", "Os": "6 O (4 at 1.77 and 2 at 2.07 Å) [OsO₆ octahedron, uneven bonds, angles 80 to 99°]", "O1": "1 Os at 1.77 Å, 1 Hg at 2.69 Å and 2 Ba at 2.93 and 3.50 Å", "O2": "1 Os at 1.77 Å, 1 Hg at 2.72 Å and 1 Ba at 2.77 Å", "O3": "1 Hg at 1.99 Å, 1 Os at 2.07 Å (Hg–O–Os 111°) and 1 Ba at 2.54 Å"}, "shortest_distances_of_other_pairs_Å": {"Hg–Os": 3.35, "Ba–Os": 3.89}, "lowest_mixture_of_other_formulas": [{"formula": "BaOsO5", "space_group": "R32", "share_of_atoms": 0.778, "formation_energy_eV_per_atom": -1.731, "structure_is_from": "our own calculations"}, {"formula": "HgO", "space_group": "Pnma", "share_of_atoms": 0.222, "formation_energy_eV_per_atom": -0.403, "structure_is_from": "the Materials Project"}], "energy_above_that_mixture_meV_per_atom": 53}, "structure": {"cell": {"a": 5.894, "b": 10.289, "c": 5.153, "beta": 91.43}, "sites": [["Ba", "2a", 0, 0, 0], ["Hg", "2b", 0, 0.6287, 0.5], ["Os", "2b", 0, 0.2834, 0.5], ["O", "4c", 0.1631, 0.2452, 0.2254], ["O", "4c", 0.1848, 0.3976, 0.6498], ["O", "4c", 0.1962, 0.1354, 0.66]], "relaxed_in": "r²SCAN", "before_relaxation": {"source": "a calculated one from the Alexandria database", "space_group": "C2", "cell": {"a": 5.958, "b": 10.499, "c": 5.304, "beta": 93.19}, "sites": [["Ba", "2a", 0, 0, 0], ["Hg", "2b", 0, 0.6201, 0.5], ["Os", "2b", 0, 0.2756, 0.5], ["O", "4c", 0.1603, 0.2371, 0.232], ["O", "4c", 0.1861, 0.3899, 0.6523], ["O", "4c", 0.1992, 0.129, 0.6631]]}}, "notes_on_the_results": {"notes": ["DFT reaches this structure both by itself and after a learned potential has taken the relaxation's first steps. No distortion of lower symmetry was looked for, except any that an order of spins or orbitals brings, so the crystal may be unstable against one.", "Through its 8 O, Ba shares edges with 2 Hg and 2 Os, and corners with 4 Ba, 4 Hg and 4 Os. Through its 6 O, Hg shares edges with 2 Ba and 3 Os, and corners with 4 Ba. Through its 6 O, Os shares edges with 2 Ba and 3 Hg, and corners with 4 Ba.", "No moments survive from a start with parallel spins.", "The band gap is indirect, from a point near k = (0.56, 0, −0.51) to the zone-boundary point k = (0, 0, 0.5). The least direct gap lies at a point near k = (0.5, 0, 0.31). Here k is in the reciprocal axes of the conventional cell."]}, "run_times": {"relaxation_and_ground_state": ["The learned potential PET-MAD, first guess at the structure, which DFT may not use (9 atoms): 16 s on 4 vCPUs (Intel Xeon).", "r²SCAN single point, 4 runs (9 atoms): from 11 s (45 k-points) to 30 s (240 k-points) on 4 vCPUs (Intel Xeon), summing to 88 s.", "r²SCAN relaxation, 2 runs (9 atoms): 18 s (36 k-points, 7 steps) and 29 s (64 k-points, 9 steps) on 4 vCPUs (Intel Xeon).", "r²SCAN single point with band energies, 3 runs (9 atoms, 64 k-points): from 17 s (bands at 15 k-points) to 35 s (bands at 121 k-points) on 4 vCPUs (Intel Xeon), summing to 72 s.", "r²SCAN+SOC single point with band energies (9 atoms, 45 k-points, bands at 13 k-points): 13 s on 16 vCPUs (Intel Xeon).", "Together these used 18 vCPU-minutes."]}}